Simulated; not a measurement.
{"formula": "Fe3IrPd12", "space_group": "P4/mmm", "property": "plasma frequency and Fermi velocity", "method": {"name": "r²SCAN", "program": "The DFT code and BoltzTraP2 26.3.1", "known_error": "In our tests on 28 metals, its plasma frequencies missed the measured ones by 13% in the median and were mostly too high, most of all in the magnets Fe and FeSn, at 1.7 and 2.6 times the measured."}, "notes": ["BoltzTraP2 interpolated the bands from 3900 irreducible k-points. The sums over the Fermi surface are at 300 K, without spin–orbit coupling. The plasma frequency is Drude's, unscreened. All electrons are taken to have one mean free path λ, which isn't calculated. Correlations that make electrons heavier are left out.", "These are the figures of the magnetic order that is given, and can change much with that order.", "The remaining notes are on the crystal's structure and ground state.", "r²SCAN puts the magnetic metals Cr, Fe and Co too low in energy beside many of their compounds, so one that has been made can seem unstable, most of all where that element is among its competing phases.", "The magnetic orders were compared without spin–orbit coupling, which is strong on Ir, and can change which is lowest.", "r²SCAN can give a metal moments that are too large, or that the real one lacks, and can choose the wrong order."], "values": {"plasma_frequency_eV": 4.8, "rms_fermi_velocity_1e5_m_per_s": 4.31, "resistivity_times_mean_free_path_1e-16_ohm_m2": 12.5, "lowest_plasma_frequency_eV": 4.42, "highest_plasma_frequency_eV": 4.98, "resistivity_times_mean_free_path_along_best_axis_1e-16_ohm_m2": 11.4, "resistivity_times_mean_free_path_along_worst_axis_1e-16_ohm_m2": 15.5, "spin_polarisation_of_current_percent": 52}, "structure": {"cell": {"a": 3.865, "c": 15.543}, "sites": [["Fe", "1a", 0, 0, 0], ["Fe", "2g", 0, 0, 0.2476], ["Pd", "1c", 0.5, 0.5, 0], ["Pd", "1d", 0.5, 0.5, 0.5], ["Pd", "2h", 0.5, 0.5, 0.2485], ["Pd", "4i", 0, 0.5, 0.1242], ["Pd", "4i", 0, 0.5, 0.3721], ["Ir", "1b", 0, 0, 0.5]], "relaxed_in": "r²SCAN", "starting_structure": "a guess, made by putting other elements into a known structure and scaling its cell"}, "ground_state": {"method": "r²SCAN", "program": "dft", "energy_above_hull_meV_per_atom": 70, "magnetic_order": "ferromagnetic"}, "notes_on_the_results": {"notes": ["The plasma frequency is 4.98 eV in the ab plane and 4.42 along c, with a root mean square of 4.80.", "The resistivity times λ is 11.4 × 10⁻¹⁶ Ω m² in the ab plane and 15.5 along c, with a harmonic mean of 12.5.", "The mean plasma frequency is 4.18 eV for the majority spin and 2.36 eV for the minority spin, which add in squares. In these sums the two spins have 0.16 and 0.53 states per eV and atom, with root-mean-square velocities of 7.80 and 2.42 × 10⁵ m/s. With one relaxation time, the current's spin polarisation is 52%, in favour of the majority spin."]}, "run_times": {"this_property": ["r²SCAN single point with band energies, 38 runs (16 atoms, 1,152 k-points, spin-polarised): from 40 s (bands at 98 k-points) to 3.4 min (bands at 245 k-points) on 16 vCPUs, summing to 75 min.", "BoltzTraP2, band interpolation and Boltzmann transport, 5 runs (16 atoms, 35 bands): from 19 s (44 irreducible k-points) to 37 s (1,467 irreducible k-points) on 4 vCPUs (AMD EPYC), summing to 2.0 min.", "BoltzTraP2, band interpolation and Boltzmann transport (16 atoms, 35 bands, 3,900 irreducible k-points): 92 s on 32 vCPUs (AMD EPYC).", "Together these used 21 vCPU-hours."]}}